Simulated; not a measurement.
{"formula": "Cs2PdBr4", "space_group": "P4/mmm", "property": "orbital make-up of the electronic states", "method": {"name": "r²SCAN+rVV10, with Löwdin's projections of the states", "program": "our DFT code", "known_error": "In our tests on 61 crystals, our DFT code and VASP agreed within 0.05 eV on a centre and 1 point on a share nine times in ten, but another choice of orbitals often changes a share by 10 to 60% of itself, and typically moves a centre by 0.1 eV, or by 0.3 for an early metal's d and 0.7 for a metal's p."}, "notes": ["Our DFT code projects the states on free atoms' orbitals, made orthogonal by Löwdin's method, and our own script averages over energy, so counts and shares are approximate.", "A shell's centre is the mean energy of the middle 80% of its filled states, over all its element's atoms, and its marks are the means around their 10% and 90% points. Its count includes its share of the bonds, so a formally empty shell has one too.", "Energies are from the valence-band top, and states are counted down to −12 eV, or −17 for Cs 5p and Br 4p. A shell may have gaps between its marks, so its centre is a mean and needn't be a level. Weight in a distant band can pull a mark far out, and the centre too.", "The shares of the highest filled and the lowest empty state are means over any states that are degenerate with them. Those within 0.3 eV can differ, since a flatter band nearby can outweigh that state.", "The rest of the states lies in shells that aren't named, such as most elements' outer s, or in no orbital, as between the atoms. Most metals' empty p shells aren't projected on, so their neighbours' counts and shares take in part of that weight.", "The empty d shell of Cs isn't projected on, so the other atoms' shares take in part of that weight.", "These states are calculated without spin–orbit coupling, which would split Br 4p and Cs 5p.", "The remaining notes are on the crystal's structure and ground state.", "In our tests on compounds of Rh, Ir, Pd, Pt or Au with oxygen or a halogen, the gap in r²SCAN+rVV10 was typically 30 to 50% narrower than HSE06's, which may itself be too wide."], "values": {"filled_shells": {"Cs 5p": {"electrons_per_atom": 6.0, "centre_eV": -6.87, "lower_mark_eV": -7.0, "upper_mark_eV": -6.7}, "Pd 4d": {"electrons_per_atom": 8.9, "centre_eV": -1.35, "lower_mark_eV": -3.6, "upper_mark_eV": -0.1}, "Br 4p": {"electrons_per_atom": 5.5, "centre_eV": -1.68, "lower_mark_eV": -3.5, "upper_mark_eV": -0.3}}, "shares_within_0.3_eV_of_the_valence_band_top_percent": {"Pd 4d": 58, "Br 4p": 39, "the rest": 3}, "shares_within_0.3_eV_of_the_conduction_band_bottom_percent": {"Br 4p": 52, "Pd 4d": 42, "the rest": 6}, "shares_of_the_highest_filled_state_percent": {"Pd 4d": 51, "Br 4p": 48, "the rest": 1}, "shares_of_the_lowest_empty_state_percent": {"Br 4p": 50, "Pd 4d": 43, "the rest": 7}}, "structure": {"cell": {"a": 7.694, "c": 4.813}, "sites": [["Cs", "2e", 0, 0.5, 0.5], ["Pd", "1a", 0, 0, 0], ["Br", "4j", 0.2261, 0.2261, 0]], "relaxed_in": "r²SCAN+rVV10", "starting_structure": "a calculated one, made by putting other elements into a structure from the Materials Project or the Crystallography Open Database and relaxing it with the learned potential PET-OMat"}, "ground_state": {"method": "r²SCAN+rVV10", "program": "our DFT code", "energy_above_hull_meV_per_atom": 21, "magnetic_order": "none"}, "notes_on_the_results": {"notes": ["The highest energy at which Cs 5p holds most of the states is −6.71 eV, and the next band begins 2.80 eV above that."]}, "run_times": {"this_property": ["Our DFT code, r²SCAN+rVV10 single point with density of states (7 atoms, 80 k-points, 768-point k-mesh for the density of states): 16 s on 16 vCPUs (Intel Xeon)."]}}